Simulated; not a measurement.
{"formula": "EuZrF7", "space_group": "P2_1", "property": "Mössbauer parameters", "of": {"nucleus": "151Eu"}, "method": {"name": "r²SCAN", "program": "dft", "known_error": "In our tests its isomer shifts missed 26 measured ones by 1.3 mm/s on average, of a range of 14."}, "notes": ["The parameters are for atoms at rest. Velocities are for the γ ray of 21.54 keV. The coupling is eQVzz, for the ground level's tabulated quadrupole moment Q of +903 mb (Stone, IAEA, INDC(NDS)-0833, 2021).", "The isomer shift is against EuF₃, from the density at the nucleus by a straight line that is fitted to the measured shifts of 26 sites. It spreads the shifts of Eu(II) about half as widely again as they are measured. For Eu(III) it has held only in oxides and a fluoride. Beside Cl and Br, r²SCAN left that ion partly divalent, and its shift 4 mm/s too low. We haven't compared this nucleus's calculated couplings with measured ones.", "Spin–orbit coupling is left out, which can move the gradients at and beside Eu. In our tests it moved some heavy elements' by next to nothing, and Bi's in Bi₂Se₃ by over half.", "The gradients are those of the magnetic state, whose order, uneven filling of the orbitals or slight distortion can give a site a gradient or an asymmetry that the structure's symmetry forbids.", "The line was fitted to shifts from −13.6 to +0.8 mm/s, so one outside that range may be further off.", "The remaining notes are on the crystal's structure and ground state.", "r²SCAN puts Eu's filled 4f levels too high, which narrows the gap of a compound of divalent Eu or closes it, and its volume can be 5% too small. It also binds trivalent Eu too weakly, by about 0.6 eV for each Eu atom beyond its usual error, in our test against measurement.", "Beside the open 4f shell of trivalent Ce, Eu or Yb, the gap in r²SCAN usually opens at the 4f levels, and was 4 to 8 times too narrow in our tests on five oxides.", "r²SCAN can choose the wrong magnetic order, or give one to a crystal that really has none."], "caution": "The crystal's structure or ground state is in some doubt; see the notes after the results.", "structure": {"cell": {"a": 6.172, "b": 5.791, "c": 8.317, "beta": 102.74}, "sites": [["Eu", "2a", 0.1531, 0, 0.1876], ["Zr", "2a", 0.3149, 0.9902, 0.7257], ["F", "2a", 0.0477, 0.3112, 0.0268], ["F", "2a", 0.0695, 0.2235, 0.7137], ["F", "2a", 0.1043, 0.7191, 0.7078], ["F", "2a", 0.2638, 0.0006, 0.4788], ["F", "2a", 0.3598, 0.9866, 0.9724], ["F", "2a", 0.4461, 0.2511, 0.2659], ["F", "2a", 0.4384, 0.7259, 0.2564]], "relaxed_in": "r²SCAN", "starting_structure": "a calculated one from the Materials Project"}, "values": {"sites": {"Eu": {"isomer_shift_mm_per_s": 1.9, "quadrupole_coupling_mm_per_s": null}}}, "ground_state": {"method": "r²SCAN", "program": "dft", "energy_above_hull_meV_per_atom": 23, "magnetic_order": "ferromagnetic", "kind_of_order_is_decided_in_this_method": false}, "notes_on_the_results": {"notes": ["At Eu the calculation gives a quadrupole coupling eQVzz of +7.69 mm/s, from Vzz = +6.12 towards a neighbouring F and η = 0.47, with Vzz in 10²¹ V/m².", "No quadrupole coupling is given as a value, since the f shell isn't half full, and this calculation can't be relied on for which of its orbitals are filled.", "No hyperfine field is given, since in our tests at Eu and Gd its contact part was 3 to 8 times the whole measured field.", "The remaining notes are on the crystal's structure and ground state.", "Another structure of this formula, one built by analogy in space group P2_1/c, lies 6 meV per atom below the crystal.", "Its Eu has a moment of about 6 μB, which marks it as trivalent, or nearly so. The real trivalent ion has no moment in its ground state, since its orbital moment, which is left out here, cancels its spin. r²SCAN also puts its one empty majority-spin 4f level at or just above the Fermi level, which closes any real gap or makes it far too narrow.", "The magnetic order is undecided, since the lowest states are too close to rank with confidence."]}, "run_times": {"this_property": ["r²SCAN single point with electric field gradients (18 atoms, 144 k-points, spin-polarised): 3.9 min on 16 vCPUs (Intel Xeon)."]}}